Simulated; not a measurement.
{"material": "P2₁/m Ir₄Si₅(001) on Pm-3m Fe₄N(100)", "family": "joints between two conductors", "design": {"substrate": "Fe4N", "film": "Ir4Si5", "fit": 1}, "method": "One abrupt interface between two stoichiometric slabs in vacuum, at 0 K, with the film strained to the substrate. Indices are on the axes of each space group's standard setting. Each crystal was relaxed beforehand in r²SCAN+rVV10 in VASP. The learned potential PET-MAD ranked its faces and endings, and with D3 chose the arrangement, and but for magnetic metals and some other magnets set the film's thinning and inner displacements and each slab's far face, which DFT holds as they are. r²SCAN+rVV10 in our DFT code (PAW, 480 eV, dipole correction) relaxed up to 6 Å on each side of the interface, and the same atoms of each slab alone, for up to three pairs of endings. The values are those of the pair with the highest work of separation less the cost of its two cuts, which is the potential's less what the bare slabs gain in DFT.", "check_against_measurements": {"summary": "The works were compared with published values for 30 pairs. The 6 pairs of solid elements, whose values rest on estimated surface energies, were 0.27 J/m² off (root mean square), but the 24 of a metal on a carbide, nitride or boride, mostly measured as liquid drops and then raised by 28% (the median by which the solid metals' calculated surface energies exceed their liquids' measured surface tensions), were 1.3 J/m² too high on average, and their differences hardly beat predicting none (1.15 against 1.26 J/m²). The work functions of 41 faces, nearly all of elements, were 0.31 eV off, and 0.11 eV too low on average. Works between other compounds, and the distance, are unchecked. About a fifth of the library was added after this comparison: most of its magnets, ordered alloys and semimetals, every crystal of over 24 atoms, and those with Pr, Nd or a noble gas.", "properties": {"work of separation": {"bar": "missed, with an error in a change of 1.18 J/m², against a bar of 0.45 and 1.44 for predicting no change", "least_change_taken_as_resolved": "1.45 J/m²"}, "contact potential": {"bar": "missed, with an error in a change of 0.41 eV, against a bar of 0.30 and 0.82 for predicting no change", "least_change_taken_as_resolved": "0.45 eV"}}}, "warnings": ["r²SCAN often makes a magnetic metal's moments too large, as it may Fe₄N's.", "Nothing tests how far the two crystals would react in time, or whether this interface could be grown. Other faces, endings or oxygen contents can give very different values."], "caution": "Some of these results are doubtful; see the notes after them.", "substrate": {"formula": "Fe4N", "space_group": "Pm-3m", "lattice_lengths_A": [3.789, 3.789, 3.789], "face": "(100)", "cells_in_the_ending": 1, "outer_planes_before_relaxing": "Fe₂, Fe₂N at 1.9 Å", "on_the_relaxed_bare_face": "each element's outermost atom lies at a depth of 0.0 Å for Fe and 2.0 Å for N", "bare_work_function_eV": 4.2}, "film": {"formula": "Ir4Si5", "space_group": "P2_1/m", "lattice_lengths_A": [5.893, 3.611, 12.346], "face": "(001)", "cells_in_the_ending": 1, "outer_planes_before_relaxing": "Si, Si at 1.0 Å, Ir₂ at 1.6 Å, Si at 2.7 Å", "on_the_relaxed_bare_face": "each element's outermost atom lies at a depth of 0.0 Å for Si and 1.4 Å for Ir", "note": "The lattice lengths are the unstrained crystal's, and the bare levels the strained film's.", "bare_work_function_eV": 4.46}, "fit": "2 cells of Ir₄Si₅(001) on 3 of Fe₄N(100), with [010] along [010], in 43.1 Å² and 96 atoms; the film is strained by +4.9% and −3.5% in the plane and −0.4% along its normal", "values": {"work_of_separation_J_per_m2": 4.33, "shortest_distance_across_A": 2.26, "contact_potential_eV": 0.27}, "standard_errors": {}, "definitions": {"work_of_separation_J_per_m2": "The energy to part the interface into two relaxed slabs, with the film still strained.", "shortest_distance_across_A": "The shortest distance between an atom of the substrate and one of the film.", "contact_potential_eV": "The film's work function less the substrate's, on the bare faces that join."}, "search": ["the learned potential PET-MAD, with D3's dispersion, relaxed 48 placings of 6 pairs of endings, and has a work of separation of 5.75 J/m² for this one", "Fe₄N ends, before relaxing and in one cell of its face, in Fe₂, Fe₂N at 1.9 Å", "Ir₄Si₅ ends, before relaxing and in one cell of its face, in Si, Si at 1.0 Å, Ir₂ at 1.6 Å, Si at 2.7 Å", "the potential has no spin, and was given Cr in place of Fe", "in the search, magnetic Fe₄N kept its bulk's structure throughout"], "other_endings": ["in the same DFT with Ir₄Si₅ ending in Si, Ir at 0.3 Å, Ir at 1.5 Å, Si at 1.9 Å, which ranks 0.46 J/m² behind: contact potential +0.59 eV and work of separation 3.86 J/m², with a bare work function of 4.79 eV for Ir₄Si₅ and Si–Fe nearest across (its joined cell's furthest atom, of Si, moved 0.47 Å)", "in the same DFT with Ir₄Si₅ ending in Ir, Si at 0.3 Å, Si at 1.1 Å, Si at 2.1 Å, which ranks 0.60 J/m² behind: contact potential +0.94 eV and work of separation 3.94 J/m², with a bare work function of 5.13 eV for Ir₄Si₅ and Si–Fe nearest across (its joined cell's furthest atom, of Ir, moved 1.01 Å)"], "bonding": "shortest distance across 2.26 Å (Si–Fe, the film's atom first); contacts within 1.17 times their covalent radii and 0.7 Å of both atoms' shortest: Si–Fe 37.1 per nm² at 2.26–2.83 Å, Ir–Fe 20.9 per nm² at 2.67–2.99 Å", "magnetism": ["bulk Fe₄N is ferromagnetic, with 2.7 to 3.1 µB on Fe and 10.9 µB for each formula unit, which came lowest from 6 collinear starts in VASP's r²SCAN before it was relaxed, by 132 meV for each magnetic atom; longer and non-collinear orders weren't tried, and the real crystal's may differ", "in our DFT code's spheres, which differ from VASP's, its magnetic atoms nearest the interface have 0.8 to 2.9 µB on Fe, against 3.0 to 3.1 µB on Fe at the bare face; inside the slab they have 2.5 to 3.1 µB on Fe", "with spins started as in the bulk, the joined cell has 128.6 µB, and its parts 135.4"], "moments_of_the_structures_atoms_bohr_magnetons": [2.71, 2.71, 0.06, 3.09, 2.53, 2.51, 2.51, 0.08, 3.12, 2.51, 2.51, 2.52, 0.07, 3.13, 2.47, 2.41, 2.44, 0.02, 2.33, 0.79, 2.71, 2.71, 0.06, 3.09, 2.53, 2.51, 2.51, 0.08, 3.11, 2.51, 2.52, 2.51, 0.07, 3.13, 2.52, 2.48, 2.42, 0.06, 2.7, 2.57, 2.71, 2.71, 0.06, 3.09, 2.52, 2.51, 2.51, 0.08, 3.11, 2.51, 2.52, 2.51, 0.07, 3.11, 2.51, 2.5, 2.45, 0.06, 2.87, 2.53, 0.0, 0.0, 0.0, -0.0, -0.0, 0.0, -0.0, -0.0, -0.0, 0.0, -0.01, -0.01, -0.01, 0.0, -0.03, 0.09, -0.05, -0.05, 0.0, 0.0, 0.0, 0.0, 0.0, 0.0, 0.0, -0.0, 0.0, 0.0, 0.0, -0.01, 0.0, -0.01, 0.07, -0.05, -0.04, -0.06], "structure": {"cell_A": [[3.789, 0.0, 0.0], [0.0, 11.368, 0.0], [0.0, 0.0, 40.32]], "symbols": "Fe Fe N Fe Fe Fe Fe N Fe Fe Fe Fe N Fe Fe Fe Fe N Fe Fe Fe Fe N Fe Fe Fe Fe N Fe Fe Fe Fe N Fe Fe Fe Fe N Fe Fe Fe Fe N Fe Fe Fe Fe N Fe Fe Fe Fe N Fe Fe Fe Fe N Fe Fe Si Ir Ir Si Si Si Ir Ir Si Si Ir Ir Si Si Ir Ir Si Si Si Ir Ir Si Si Si Ir Ir Si Si Ir Ir Si Si Ir Ir Si Si", "substrate_atoms": 60, "positions_from_the_learned_potential_A": [[0.0, 1.89, 7.45], [1.89, 0.0, 7.45], [1.89, 1.89, 7.45], [0.0, 0.0, 9.35], [1.89, 1.89, 9.35], [0.0, 1.89, 11.24], [1.89, 0.0, 11.24], [1.89, 1.89, 11.24], [0.0, 0.0, 13.14], [1.89, 1.89, 13.14], [0.0, 1.89, 15.03], [1.89, 0.0, 15.03], [1.89, 1.89, 15.03], [0.0, 0.0, 16.93], [1.89, 1.89, 16.93], [0.0, 1.89, 18.82], [1.89, 0.0, 18.82], [1.89, 1.89, 18.82], [0.0, 0.0, 20.72], [1.89, 1.89, 20.72], [0.0, 5.68, 7.45], [1.89, 3.79, 7.45], [1.89, 5.68, 7.45], [0.0, 3.79, 9.35], [1.89, 5.68, 9.35], [0.0, 5.68, 11.24], [1.89, 3.79, 11.24], [1.89, 5.68, 11.24], [0.0, 3.79, 13.14], [1.89, 5.68, 13.14], [0.0, 5.68, 15.03], [1.89, 3.79, 15.03], [1.89, 5.68, 15.03], [0.0, 3.79, 16.93], [1.89, 5.68, 16.93], [0.0, 5.68, 18.82], [1.89, 3.79, 18.82], [1.89, 5.68, 18.82], [0.0, 3.79, 20.72], [1.89, 5.68, 20.72], [0.0, 9.47, 7.45], [1.89, 7.58, 7.45], [1.89, 9.47, 7.45], [0.0, 7.58, 9.35], [1.89, 9.47, 9.35], [0.0, 9.47, 11.24], [1.89, 7.58, 11.24], [1.89, 9.47, 11.24], [0.0, 7.58, 13.14], [1.89, 9.47, 13.14], [0.0, 9.47, 15.03], [1.89, 7.58, 15.03], [1.89, 9.47, 15.03], [0.0, 7.58, 16.93], [1.89, 9.47, 16.93], [0.0, 9.47, 18.82], [1.89, 7.58, 18.82], [1.89, 9.47, 18.82], [0.0, 7.58, 20.72], [1.89, 9.47, 20.72], [1.87, 10.82, 32.87], [3.77, 6.48, 32.57], [1.87, 8.84, 31.51], [3.77, 10.28, 31.18], [3.76, 7.25, 30.39], [1.87, 9.86, 29.4], [3.77, 11.07, 28.84], [1.87, 7.58, 28.8], [3.76, 8.78, 27.77], [1.87, 6.0, 26.93], [3.75, 10.47, 26.13], [1.87, 8.18, 25.93], [3.76, 7.03, 24.96], [1.89, 9.83, 24.31], [0.0, 11.22, 23.57], [1.89, 7.75, 22.88], [3.79, 9.16, 22.43], [1.89, 3.92, 22.2], [1.87, 5.14, 32.87], [3.77, 0.8, 32.57], [1.87, 3.16, 31.51], [3.77, 4.6, 31.18], [3.76, 1.57, 30.39], [1.87, 4.17, 29.4], [3.77, 5.39, 28.84], [1.87, 1.9, 28.8], [3.76, 3.09, 27.77], [1.87, 0.29, 27.0], [3.76, 4.79, 25.97], [1.87, 2.62, 26.17], [3.77, 1.41, 25.42], [1.87, 4.42, 24.49], [0.0, 5.54, 22.99], [1.89, 2.03, 23.59], [3.79, 1.95, 22.17], [1.89, 0.03, 22.11]], "relaxed_positions_A": [[0.0, 1.89, 7.45], [1.89, 0.0, 7.45], [1.89, 1.89, 7.45], [0.0, 0.0, 9.35], [1.89, 1.89, 9.35], [0.0, 1.89, 11.24], [1.89, 0.0, 11.24], [1.89, 1.89, 11.24], [0.0, 0.0, 13.14], [1.89, 1.89, 13.14], [0.0, 1.89, 15.03], [1.89, 0.0, 15.03], [1.89, 1.89, 15.03], [-0.0, 0.04, 17.01], [1.89, 1.86, 16.94], [-0.0, 1.93, 18.92], [1.89, 0.01, 18.96], [1.89, 1.94, 18.81], [-0.0, -0.08, 20.46], [1.89, 2.05, 20.65], [0.0, 5.68, 7.45], [1.89, 3.79, 7.45], [1.89, 5.68, 7.45], [0.0, 3.79, 9.35], [1.89, 5.68, 9.35], [0.0, 5.68, 11.24], [1.89, 3.79, 11.24], [1.89, 5.68, 11.24], [0.0, 3.79, 13.14], [1.89, 5.68, 13.14], [0.0, 5.68, 15.03], [1.89, 3.79, 15.03], [1.89, 5.68, 15.03], [-0.0, 3.76, 16.96], [1.89, 5.7, 16.93], [-0.0, 5.81, 18.79], [1.89, 3.86, 18.83], [1.89, 5.74, 18.83], [-0.0, 4.04, 20.49], [1.89, 5.92, 20.8], [0.0, 9.47, 7.45], [1.89, 7.58, 7.45], [1.89, 9.47, 7.45], [0.0, 7.58, 9.35], [1.89, 9.47, 9.35], [0.0, 9.47, 11.24], [1.89, 7.58, 11.24], [1.89, 9.47, 11.24], [0.0, 7.58, 13.14], [1.89, 9.47, 13.14], [0.0, 9.47, 15.03], [1.89, 7.58, 15.03], [1.89, 9.47, 15.03], [-0.0, 7.62, 16.89], [1.89, 9.54, 16.93], [-0.0, 9.45, 18.84], [1.89, 7.61, 18.77], [1.89, 9.49, 18.82], [-0.0, 7.4, 20.79], [1.89, 9.09, 20.72], [1.89, 10.77, 32.72], [3.78, 6.43, 32.43], [1.89, 8.79, 31.37], [3.78, 10.23, 31.04], [3.78, 7.2, 30.25], [1.88, 9.8, 29.26], [3.78, 11.02, 28.7], [1.88, 7.53, 28.66], [3.78, 8.72, 27.63], [1.88, 5.95, 26.8], [3.78, 10.43, 25.95], [1.88, 8.14, 25.87], [3.78, 6.99, 24.91], [1.89, 9.86, 24.27], [-0.0, 11.12, 23.26], [1.89, 7.64, 23.04], [3.79, 8.89, 22.57], [1.89, 3.97, 22.05], [1.89, 5.08, 32.72], [3.78, 0.74, 32.43], [1.89, 3.1, 31.37], [3.78, 4.54, 31.04], [3.78, 1.51, 30.25], [1.88, 4.12, 29.26], [3.78, 5.33, 28.7], [1.88, 1.85, 28.66], [3.78, 3.04, 27.63], [1.88, 0.24, 26.83], [3.78, 4.76, 25.88], [1.88, 2.51, 25.98], [3.78, 1.34, 25.16], [1.88, 4.3, 24.37], [-0.01, 5.32, 23.03], [1.89, 1.95, 23.32], [3.79, 1.95, 21.88], [1.89, 0.03, 21.79]], "largest_force_eV_per_A": 0.054}, "notes_on_the_results": {"warnings": ["Of Fe₄N's 48 moments, 1 collapsed in the joined cell. No other order was tried, and the values belong to those states.", "The joined cell has rearranged, moving an atom of Si in Ir₄Si₅ by 1.9 Å, and another search could end elsewhere."]}, "run_times": ["structure search with the learned potential PET-MAD and D3 (96 atoms): 223 s on 16 vCPUs (Intel Xeon).", "r²SCAN+rVV10 relaxation of a slab in our DFT code, 8 runs (36 to 96 atoms): 29 to 2,002 s each on 16 vCPUs (AMD EPYC).", "r²SCAN+rVV10 single point of a slab in our DFT code, 2 runs (96 atoms): 283 to 290 s each on 60 vCPUs (AMD EPYC).", "r²SCAN+rVV10 single point of a slab in our DFT code, 4 runs (36 to 60 atoms): 37 to 223 s each on 16 vCPUs (AMD EPYC).", "r²SCAN+rVV10 single point of a slab in our DFT code (96 atoms): 2,890 s on 60 vCPUs (AMD EPYC)."]}